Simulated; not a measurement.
{"molecule": "TaF4(NH2)", "what": "The cross section and rate for the ionisation of amidotetrafluorotantalum by electrons, with its polarisability, in the gas", "formula": "H2F4NTa", "ligands": {"NH2": "amido"}, "about": "Each species is calculated as one molecule in vacuum, in its lowest form found. Molecules are chosen to fill series, and some have never been made.", "series": ["The ions of MF4(NH2), in the gas", "The ions of TaF4X, in the gas", "The ions of TaFₙ(NH2), in the gas", "The ions of TaF₅₋ₙ(NH2)ₙ, in the gas"], "method": {"structure": "The lowest form found of the neutral, a singlet, from starts that the learned potential OrbMol-v2 proposed. It was relaxed in ωB97X-D3(BJ), in PySCF.", "cross_section": "The binary-encounter-Bethe (BEB) model of Kim and Rudd (Phys. Rev. A 50, 3954), a formula with no fitted constant, on the binding and kinetic energies of Hartree–Fock orbitals from PySCF 2.15.1. Those are in def2-TZVP. The level with the largest share (100%) of the orbital that ωB97X-D3(BJ)'s ion lacks is moved to ωB97M-V's vertical ionisation energy, as is any that lies above that, and the others keep Hartree–Fock's energies, which are often too deep. The rates depend strongly on those levels, so they're rougher than the peak. It's the total over all the ions that a collision gives, but leaves out excitation followed by autoionisation. Orbitals of like energies are listed together. Atoms beyond Ne have that basis uncontracted, and SBKJC core potentials, after Huo and Kim (Chem. Phys. Lett. 319, 576). Ionisation from those cores is left out.", "on_G₀W₀'s_levels": "The same sum, on ωB97X-D3(BJ)'s orbitals in that basis, with their binding energies from PySCF's G₀W₀ (density-fitted, by analytic continuation), and with no level moved. Each estimates a band of the photoelectron spectrum, without spin–orbit coupling, though beyond about 20 eV a real band often breaks up into satellites. Levels that DFT puts deeper than 40 eV only keep DFT's energies, and are marked so. A level's make-up is Löwdin's, in the free atoms' orbitals.", "dipole_and_polarisability": "ωB97M-V without its VV10 term, in PySCF, with all electrons in x2c-TZVPPall and diffuse functions. The polarisability is the electronic part alone, from the dipole in small static fields."}, "checks_against_measurements": ["On 1 measured peak cross section of a transition metal's compound, BEB on Hartree–Fock's levels is off by 0.30 Å² (2.0%), but that is too few to judge. BEB on G₀W₀'s levels is off by 9.7%.", "The rates, and the cross sections away from the peak, aren't checked.", "On 23 measured first photoelectron bands of transition metals' compounds (mostly closed shells), G₀W₀ is off by a mean of 0.25 eV (2.6%) and at most 0.7 eV, which passes the limit of 5% that was set beforehand. Their deeper levels aren't checked.", "On 16 measured polarisabilities (of hydrides, halides, three metallocenes and OsO4), ωB97M-V is off by a mean of 0.31 Å³ (3.6%), which passes the limit of 6% that was set beforehand, as do its trends. It had no case like this one, so this counts as unchecked."], "vertical_ionisation_energy_eV": {"ωB97M-V": 11.34, "PBE0-D3(BJ)": 11.2, "r²SCAN-D4": 11.05, "B2GP-PLYP-D3(BJ)": 11.31, "CCSD(T)": 11.39}, "Hartree–Fock_orbitals_[binding_eV,kinetic_eV,electrons]": [[12.7, 41.6, 2, "moved to the ionisation energy"], [16.4, 56.3, 2], [17.3, 84.8, 6], [17.7, 80.3, 4], [18.1, 82.5, 2], [18.6, 72.0, 4], [19.5, 77.1, 6], [19.8, 47.4, 2], [20.2, 78.5, 2], [31.6, 51.4, 2], [42.1, 107.1, 4], [43.1, 104.5, 4], [54.0, 47.6, 6], [92.7, 36.2, 2], [424.2, 601.8, 2], [715.7, 1013.4, 8]], "BEB_cross_section_Å²": {"12 eV": 0.0539, "15 eV": 0.31, "20 eV": 1.12, "30 eV": 3.97, "50 eV": 7.07, "70 eV": 8.44, "100 eV": 9.1, "200 eV": 8.37, "500 eV": 5.53, "1000 eV": 3.52}, "its_peak": {"eV": 113, "Å²": 9.14}, "BEB_rate_coefficient_for_Maxwellian_electrons_m³_per_s": {"kT = 2 eV": {"value": 4.8e-17, "with_the_methods'_highest_and_lowest_ionisation_energies": [4.7e-17, 5.6e-17]}, "kT = 3 eV": {"value": 5.3e-16, "with_the_methods'_highest_and_lowest_ionisation_energies": [5.2e-16, 5.9e-16]}, "kT = 5 eV": {"value": 5e-15, "with_the_methods'_highest_and_lowest_ionisation_energies": [5e-15, 5.3e-15]}, "kT = 10 eV": {"value": 3.8e-14, "with_the_methods'_highest_and_lowest_ionisation_energies": [3.8e-14, 3.9e-14]}}, "on_G₀W₀'s_levels": {"G₀W₀_levels_[binding_eV,kinetic_eV,electrons,make-up]": [[11.5, 44.9, 2, "84% N 2p"], [14.6, 72.8, 2, "61% F 2p, 28% N 2p"], [14.9, 89.7, 4, "99% F 2p"], [15.2, 85.6, 4, "96% F 2p"], [15.5, 74.2, 2, "79% F 2p"], [15.6, 83.5, 2, "98% F 2p"], [16.2, 72.6, 2, "78% F 2p"], [16.4, 63.1, 2, "53% F 2p, 24% N 2p"], [16.9, 79.2, 4, "84% F 2p"], [17.0, 70.1, 2, "79% F 2p, 21% Ta 5d"], [17.6, 78.9, 2, "81% F 2p"], [18.2, 40.2, 2, "54% N 2p, 23% H 1s"], [27.5, 52.1, 2, "62% N 2s, 28% H 1s"], [36.2, 109.4, 4, "93% F 2s"], [36.9, 105.6, 4, "86% F 2s"], [48.4, 46.8, 6, "94% Ta 5p", "DFT's"], [82.6, 36.6, 2, "98% Ta 5s", "DFT's"], [392.8, 601.4, 2, "100% N 1s", "DFT's"], [674.0, 1012.9, 8, "100% F 1s", "DFT's"]], "BEB_cross_section_Å²": {"12 eV": 0.037, "15 eV": 0.293, "20 eV": 2.05, "30 eV": 5.45, "50 eV": 8.96, "70 eV": 10.4, "100 eV": 11.0, "200 eV": 9.93, "500 eV": 6.46, "1000 eV": 4.09}, "its_peak": {"eV": 106, "Å²": 11.0}, "BEB_rate_coefficient_for_Maxwellian_electrons_m³_per_s": {"kT = 2 eV": 6e-17, "kT = 3 eV": 7.7e-16, "kT = 5 eV": 7.3e-15, "kT = 10 eV": 5.2e-14}, "agreement": "Its first level, at 11.51 eV, is 1% above ωB97M-V's vertical ionisation energy. Its peak is 21% above that on Hartree–Fock's levels, and its rate at kT = 3 eV is 44% above theirs."}, "in_ωB97M-V": {"dipole_moment_D": 2.47, "mean_polarisability_Å³": 7.34}, "atoms_in_ωB97X-D3(BJ)_Å": "Ta 0.000 0.000 0.000; F 1.676 -0.723 -0.403; F -0.875 -1.347 -0.987; F -0.941 -0.458 1.548; F 0.788 1.483 0.858; N -0.794 1.276 -1.243; H -1.392 1.007 -2.010; H -0.651 2.273 -1.184", "run_times": ["ωB97X-D3(BJ) relaxations of a neutral species, with its vibrations, and its single points in four functionals and with spin–orbit coupling, and its ions at that structure, its Hartree–Fock orbitals and its dipole in small fields, in PySCF (8 atoms): 634 s on 8 vCPUs (Intel Xeon).", "ωB97X-D3(BJ) single points of a neutral and its cation, with the neutral's Hartree–Fock orbitals and G0W0 levels, in PySCF (8 atoms): 34 s on 4 vCPUs (AMD EPYC)."]}